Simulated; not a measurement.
{"material": "amorphous Al₀.₇Si₀.₃O₁.₆₅ on InAlAs₂", "family": "amorphous insulators on silicon, germanium and other cubic channels", "design": {"channel": "InAlAs2", "host": "Al", "guest": "Si", "share": 0.3, "nitrogen": 0}, "what": "one cell of amorphous Al₀.₇Si₀.₃O₁.₆₅", "formula": "Al32O76Si14", "method": "Quenched from the melt with the learned potential PET-MAD, which also gave the vibrations, and relaxed with its cell in r²SCAN (our DFT code). The gap with vibrations is from one snapshot, so its difference from the gap at rest is noisy. A gap is at Γ. It passes over one filled level for every 20 anions, and up to as many empty ones that are spread over fewer than ten atoms. Our DFT code is version 0.2.0, and VASP is version 6.6.1, in our patched build r10. PET-MAD gives forces in two ways, as the gradient of its energy and by a quicker direct prediction, which needn't agree with it. This cell was quenched with the gradient, and the glasses in the method's own check against measurements with the direct forces. The optical permittivity is from r²SCAN in VASP.", "check_against_measurements": {"summary": "This method failed its check, against internal photoemission from one group on 12 channels and photoemission from seven groups on silicon. Between channels, a change in the insulator's conduction edge over the channel's valence edge was 0.68 eV off (root mean square), where 0.5 was allowed and predicting no change gives 0.70. A change of insulator was 0.69 eV off for electrons, against 0.64, and 0.87 for holes, against 0.92. Without silica, both were about twice as far off as predicting no change. Against internal photoemission, the conduction edges of insulators other than silica lay 0.5 eV too low on silicon, on average, and 0.5 eV too high on germanium. Barriers for holes were 0.7 eV too high on average, and Al₂O₃'s and HfO₂'s on silicon 0.9 to 2.3 eV too high. Nine of the alloy channels weren't compared, SiGe among them. The channel's gap, which the barrier for electrons subtracts, is unchecked, as are the density, the permittivity and the bonds.", "properties": {}}, "caveats": ["By our own rule, a cell is partly crystallised if its cations' strongest Bragg peak is over half a perfect crystal's. Glassy ones have 0.15 to 0.4 of it, and some lie between.", "The hybrid's gaps of these glasses can miss those of real films by about 2 eV either way. Silica's is 9.9 eV against a measured 8.9 (Afanas'ev and Stesmans, 2000)."], "quench_ps": 13.8, "partly_crystallised": false, "density_g_cm3": 2.421, "optical_permittivity_zz": 2.33, "gap_ev": {"r2scan": 4.046, "hse06": 5.142, "dielectric_dependent_pbe0": 7.705, "dielectric_dependent_pbe0_with_vibrations": 7.585}, "cations": {"Al": {"anions_around": 4.312, "median_bond_angstrom": 1.797}, "Si": {"anions_around": 4.0, "median_bond_angstrom": 1.625}}, "largest_force_left_ev_angstrom": 0.045, "structure_from_learned_potential": {"lattice_angstrom": [[11.915, 0.0, 0.0], [0.0, 11.915, 0.0], [0.0, 0.0, 11.915]], "sites_fractional": [["O", 0.8006, 0.4748, 0.975], ["O", 0.6402, 0.3751, 0.4924], ["O", 0.3005, 0.1374, 0.9431], ["O", 0.2873, 0.0261, 0.7302], ["O", 0.9549, 0.9135, 0.8718], ["O", 0.9373, 0.4753, 0.1678], ["O", 0.3802, 0.3433, 0.8699], ["Si", 0.944, 0.0289, 0.3321], ["O", 0.5716, 0.981, 0.7025], ["O", 0.9669, 0.0509, 0.0464], ["O", 0.8507, 0.4305, 0.5266], ["O", 0.6012, 0.4147, 0.9048], ["O", 0.1281, 0.762, 0.3802], ["O", 0.0419, 0.0832, 0.4062], ["Al", 0.3065, 0.0049, 0.8735], ["O", 0.3783, 0.7657, 0.5705], ["Al", 0.6297, 0.6102, 0.365], ["Al", 0.2447, 0.8157, 0.4817], ["O", 0.0621, 0.849, 0.06], ["Si", 0.958, 0.9206, 0.0164], ["O", 0.0439, 0.7356, 0.7478], ["Si", 0.5214, 0.3855, 0.424], ["Si", 0.367, 0.6991, 0.9079], ["Al", 0.7937, 0.0766, 0.5397], ["Al", 0.2618, 0.2801, 0.9148], ["O", 0.2256, 0.3363, 0.0436], ["Al", 0.1753, 0.0923, 0.4498], ["O", 0.9985, 0.6971, 0.2143], ["O", 0.6469, 0.0612, 0.5012], ["Al", 0.2582, 0.5308, 0.2986], ["Al", 0.884, 0.4164, 0.6805], ["Al", 0.3383, 0.7802, 0.2393], ["O", 0.4515, 0.8291, 0.1637], ["O", 0.344, 0.421, 0.2643], ["Si", 0.0171, 0.561, 0.2312], ["Si", 0.517, 0.7565, 0.5613], ["Al", 0.9287, 0.0165, 0.7632], ["O", 0.5503, 0.4842, 0.3302], ["O", 0.1485, 0.2582, 0.8135], ["O", 0.1909, 0.908, 0.8951], ["Si", 0.5475, 0.9948, 0.5749], ["O", 0.1472, 0.5388, 0.211], ["Al", 0.6516, 0.0252, 0.3516], ["O", 0.6886, 0.1279, 0.2404], ["Si", 0.7175, 0.4686, 0.8674], ["O", 0.7879, 0.3059, 0.3372], ["Al", 0.5384, 0.8761, 0.8042], ["O", 0.2887, 0.7326, 0.0146], ["O", 0.6618, 0.9177, 0.2515], ["O", 0.6208, 0.8766, 0.0562], ["Al", 0.3935, 0.9897, 0.4083], ["Al", 0.5949, 0.802, 0.1864], ["O", 0.558, 0.6578, 0.4828], ["Al", 0.6466, 0.0265, 0.1258], ["Al", 0.8821, 0.5625, 0.4555], ["O", 0.5561, 0.8748, 0.5023], ["O", 0.8114, 0.2632, 0.1133], ["O", 0.4142, 0.4228, 0.4975], ["O", 0.5875, 0.6612, 0.23], ["Al", 0.0995, 0.6395, 0.4686], ["O", 0.2041, 0.9579, 0.5275], ["O", 0.1799, 0.7175, 0.5721], ["Al", 0.7354, 0.9031, 0.9678], ["Al", 0.8725, 0.1536, 0.9993], ["O", 0.3021, 0.7404, 0.7937], ["O", 0.2963, 0.1045, 0.3688], ["O", 0.4254, 0.0386, 0.5409], ["O", 0.5655, 0.7561, 0.6914], ["Al", 0.2088, 0.8538, 0.0396], ["Al", 0.0828, 0.8568, 0.8118], ["O", 0.5081, 0.0493, 0.0845], ["O", 0.3141, 0.5423, 0.6508], ["O", 0.7692, 0.604, 0.3845], ["O", 0.8271, 0.7315, 0.6871], ["O", 0.4802, 0.7789, 0.9207], ["Si", 0.767, 0.3295, 0.4721], ["O", 0.4497, 0.451, 0.0878], ["O", 0.4498, 0.9693, 0.8846], ["Al", 0.336, 0.3565, 0.1313], ["O", 0.1581, 0.1477, 0.5924], ["Si", 0.2941, 0.4635, 0.5465], ["O", 0.3597, 0.6352, 0.2619], ["O", 0.0058, 0.5505, 0.3722], ["Si", 0.1844, 0.0234, 0.6509], ["O", 0.2018, 0.8222, 0.1973], ["O", 0.7773, 0.3886, 0.7707], ["O", 0.0709, 0.9754, 0.71], ["Si", 0.7996, 0.2118, 0.2387], ["O", 0.7432, 0.0546, 0.0095], ["Al", 0.7028, 0.7212, 0.7605], ["O", 0.9963, 0.9141, 0.2773], ["O", 0.9489, 0.5386, 0.7214], ["Al", 0.4633, 0.4452, 0.9282], ["O", 0.9076, 0.1301, 0.2485], ["Al", 0.1352, 0.2821, 0.6654], ["O", 0.9684, 0.6504, 0.5447], ["O", 0.9154, 0.1377, 0.8439], ["O", 0.8454, 0.8536, 0.0453], ["O", 0.4055, 0.574, 0.8982], ["O", 0.3171, 0.9609, 0.0565], ["O", 0.2097, 0.3634, 0.5755], ["O", 0.2237, 0.5391, 0.4449], ["O", 0.9523, 0.2933, 0.9728], ["Al", 0.8812, 0.3948, 0.0589], ["Al", 0.467, 0.5345, 0.2119], ["Al", 0.2912, 0.682, 0.6648], ["Al", 0.9978, 0.2614, 0.8385], ["O", 0.8055, 0.2213, 0.5393], ["Al", 0.4181, 0.1733, 0.3025], ["O", 0.6861, 0.8484, 0.8426], ["O", 0.8265, 0.0132, 0.4051], ["Si", 0.0746, 0.8032, 0.2517], ["O", 0.6959, 0.5941, 0.8206], ["O", 0.3721, 0.21, 0.1682], ["O", 0.3378, 0.8582, 0.3716], ["Si", 0.9451, 0.6676, 0.6854], ["Al", 0.4642, 0.9012, 0.0249], ["O", 0.4987, 0.0472, 0.3243], ["O", 0.5003, 0.269, 0.3655], ["Al", 0.3727, 0.1019, 0.0663], ["O", 0.9903, 0.3115, 0.6947], ["O", 0.8437, 0.0086, 0.6519]]}, "structure_after_r2scan": {"lattice_angstrom": [[11.843, -0.056, 0.012], [-0.056, 11.87, -0.301], [0.012, -0.301, 12.071]], "sites_fractional": [["O", 0.794, 0.4698, 0.9794], ["O", 0.6385, 0.3848, 0.4895], ["O", 0.3022, 0.1337, 0.9446], ["O", 0.2913, 0.0232, 0.724], ["O", 0.9515, 0.9153, 0.8647], ["O", 0.9318, 0.477, 0.169], ["O", 0.3742, 0.3388, 0.8695], ["Si", 0.9457, 0.0348, 0.3336], ["O", 0.5666, 0.9764, 0.7034], ["O", 0.9692, 0.0513, 0.0429], ["O", 0.8513, 0.4343, 0.53], ["O", 0.5957, 0.4165, 0.8984], ["O", 0.1303, 0.7618, 0.3822], ["O", 0.0418, 0.0928, 0.4106], ["Al", 0.3116, 0.0061, 0.8633], ["O", 0.3823, 0.7662, 0.5685], ["Al", 0.6311, 0.6103, 0.3628], ["Al", 0.2516, 0.8173, 0.4817], ["O", 0.0628, 0.8444, 0.0364], ["Si", 0.9585, 0.9198, 0.0079], ["O", 0.0502, 0.7356, 0.7495], ["Si", 0.5203, 0.3907, 0.4199], ["Si", 0.3694, 0.6983, 0.9045], ["Al", 0.7932, 0.0816, 0.5397], ["Al", 0.2586, 0.2744, 0.9177], ["O", 0.2235, 0.3315, 0.047], ["Al", 0.1761, 0.0952, 0.4544], ["O", 0.9945, 0.6999, 0.2171], ["O", 0.6464, 0.0575, 0.5038], ["Al", 0.2552, 0.5325, 0.2984], ["Al", 0.8845, 0.4155, 0.6813], ["Al", 0.3344, 0.7807, 0.2342], ["O", 0.4513, 0.8252, 0.1616], ["O", 0.3434, 0.4238, 0.2629], ["Si", 0.0132, 0.5641, 0.2329], ["Si", 0.5215, 0.7504, 0.5628], ["Al", 0.9267, 0.0138, 0.7588], ["O", 0.55, 0.4836, 0.3255], ["O", 0.1458, 0.2564, 0.8152], ["O", 0.1978, 0.9133, 0.8921], ["Si", 0.5504, 0.9867, 0.5758], ["O", 0.1441, 0.5415, 0.2125], ["Al", 0.6541, 0.0289, 0.3525], ["O", 0.6914, 0.1287, 0.2434], ["Si", 0.7155, 0.4689, 0.8694], ["O", 0.7927, 0.3087, 0.3408], ["Al", 0.5387, 0.8739, 0.8038], ["O", 0.2889, 0.7357, 0.0089], ["O", 0.6629, 0.9181, 0.2522], ["O", 0.6218, 0.875, 0.0585], ["Al", 0.3935, 0.9928, 0.405], ["Al", 0.595, 0.8007, 0.1854], ["O", 0.5573, 0.6471, 0.4836], ["Al", 0.6472, 0.0257, 0.1287], ["Al", 0.8816, 0.5626, 0.4587], ["O", 0.5693, 0.8636, 0.5074], ["O", 0.8139, 0.2612, 0.1179], ["O", 0.4098, 0.4262, 0.4916], ["O", 0.5869, 0.6615, 0.2319], ["Al", 0.0994, 0.6426, 0.4699], ["O", 0.2026, 0.9597, 0.524], ["O", 0.1825, 0.7248, 0.5705], ["Al", 0.7344, 0.9018, 0.9687], ["Al", 0.8734, 0.1515, 0.9992], ["O", 0.3129, 0.7425, 0.791], ["O", 0.2974, 0.1072, 0.3731], ["O", 0.4283, 0.0269, 0.5394], ["O", 0.5668, 0.7482, 0.6925], ["Al", 0.2088, 0.8568, 0.035], ["Al", 0.0847, 0.8614, 0.8138], ["O", 0.509, 0.0492, 0.0873], ["O", 0.307, 0.546, 0.647], ["O", 0.7704, 0.6032, 0.3871], ["O", 0.8286, 0.7265, 0.6914], ["O", 0.4846, 0.7768, 0.9206], ["Si", 0.7645, 0.3339, 0.4734], ["O", 0.4474, 0.4499, 0.0865], ["O", 0.4501, 0.9661, 0.8885], ["Al", 0.3356, 0.3537, 0.1319], ["O", 0.1596, 0.1479, 0.5987], ["Si", 0.2884, 0.4635, 0.5422], ["O", 0.3562, 0.6374, 0.2613], ["O", 0.0028, 0.556, 0.3715], ["Si", 0.1843, 0.0233, 0.6498], ["O", 0.1954, 0.8217, 0.195], ["O", 0.777, 0.3904, 0.7702], ["O", 0.0727, 0.9749, 0.7109], ["Si", 0.8037, 0.2125, 0.2407], ["O", 0.7437, 0.0531, 0.0133], ["Al", 0.7031, 0.7174, 0.7636], ["O", 0.9995, 0.9169, 0.2804], ["O", 0.9529, 0.5381, 0.7235], ["Al", 0.4578, 0.4435, 0.9284], ["O", 0.912, 0.1311, 0.2489], ["Al", 0.1365, 0.2851, 0.67], ["O", 0.9717, 0.6476, 0.5504], ["O", 0.9118, 0.1354, 0.8439], ["O", 0.8465, 0.8523, 0.0385], ["O", 0.4015, 0.5708, 0.8971], ["O", 0.3171, 0.9602, 0.0676], ["O", 0.2055, 0.3617, 0.5734], ["O", 0.2185, 0.5366, 0.4436], ["O", 0.95, 0.2936, 0.9736], ["Al", 0.8757, 0.3931, 0.0608], ["Al", 0.4652, 0.535, 0.2125], ["Al", 0.2921, 0.6875, 0.6613], ["Al", 0.9936, 0.2606, 0.8386], ["O", 0.7968, 0.2275, 0.5406], ["Al", 0.4176, 0.1722, 0.3002], ["O", 0.686, 0.85, 0.8416], ["O", 0.8256, 0.0213, 0.4024], ["Si", 0.0753, 0.8026, 0.2613], ["O", 0.7005, 0.5966, 0.8303], ["O", 0.3697, 0.2094, 0.1701], ["O", 0.339, 0.8582, 0.3689], ["Si", 0.9489, 0.6659, 0.6893], ["Al", 0.4632, 0.8985, 0.0275], ["O", 0.4998, 0.0488, 0.3245], ["O", 0.5017, 0.2703, 0.3623], ["Al", 0.3723, 0.0994, 0.0665], ["O", 0.9896, 0.3105, 0.6985], ["O", 0.8484, 0.0124, 0.6438]]}, "run_times": ["r²SCAN and HSE06 on the channel's crystal in our DFT code (8 atoms): 322 s on 16 vCPUs (Intel Xeon).", "melt and quench of the insulator on the channel with PET-MAD, 10 runs (267 atoms): 872 to 1,167 s each on 16 vCPUs (AMD EPYC, Intel Xeon).", "r²SCAN relaxation of the stack in our DFT code, 10 runs (267 atoms): 198 to 991 s each on 16 vCPUs (AMD EPYC, Intel Xeon).", "melt, quench and vibrations of the glass with PET-MAD, on its energy's gradient, 6 runs (122 atoms): 3,114 to 6,176 s each on 4 vCPUs (AMD EPYC, Intel Xeon).", "r²SCAN relaxation of the glass in our DFT code, 6 runs (122 atoms): 150 to 490 s each on 16 vCPUs (AMD EPYC, Intel Xeon).", "levels of the glass in our DFT code, once with HSE06 and twice with dielectric-dependent PBE0, 6 runs (122 atoms): 171 to 415 s each on 16 vCPUs (AMD EPYC, Intel Xeon)."]}